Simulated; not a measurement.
{"formula": "V3Fe", "space_group": "Pm-3n", "property": "Raman spectrum", "method": {"name": "harmonic modes at Γ, from force constants by displacements in r²SCAN", "program": "The DFT code, with our own scripts for the modes and their symmetries", "known_error": "In our tests on 8 metals, half of 23 measured Raman lines were met within 2.1%, but three were 13 to 15% off."}, "notes": ["The lines' areas aren't calculated.", "The magnetic order has less symmetry than the atoms, and the modes are averaged over its domains, so any splitting that it causes is left out.", "Scattering by magnons is left out.", "The k-points can move a metal's low modes far: in our tests a denser mesh raised one by half in one metal, and made a large imaginary one real in another.", "The remaining notes are on the crystal's structure and ground state.", "A real form can lie above another if it is made at high pressure or temperature. DFT can also misrank two forms, as r²SCAN puts rutile above anatase, and hcp Co above bcc.", "r²SCAN puts the magnetic metals Cr, Fe and Co too low in energy beside many of their compounds, so one that has been made can seem unstable, most of all where that element is among its competing phases.", "r²SCAN can give a metal moments that are too large, or that the real one lacks, and can choose the wrong order."], "caution": "Some of these results are doubtful; see the notes after them.", "structure": {"cell": {"a": 4.64}, "sites": [["V", "6c", 0.25, 0, 0.5], ["Fe", "2a", 0, 0, 0]], "relaxed_in": "r²SCAN", "starting_structure": "a calculated one from the Materials Project"}, "values": {"lines_allowed_by_symmetry": 2, "strongest_line_cm-1": null, "strongest_line_percent_of_area": null, "strongest_line_efficiency_1e-9_per_cm_per_sr": null, "total_efficiency_1e-9_per_cm_per_sr": null, "lines": [{"frequency_cm-1": 257, "symmetry": "T2g", "kinetic_energy_and_motion": "V 100%"}, {"frequency_cm-1": 338, "symmetry": "Eg", "kinetic_energy_and_motion": "V 100%"}], "optical_modes_by_where_symmetry_allows_them": {"Raman": "Eg + T2g", "infrared": "2T1u", "neither Raman nor infrared": "A2g + T1g + 2T2u"}}, "ground_state": {"method": "r²SCAN", "program": "dft", "energy_above_hull_meV_per_atom": 13, "magnetic_order": "antiferromagnetic"}, "notes_on_the_results": {"notes": ["In r²SCAN the crystal has no gap, so any laser would be in resonance.", "A separate calculation of its harmonic spectrum, by frozen waves, found no imaginary mode at its own wavevectors.", "The remaining notes are on the crystal's structure and ground state.", "The crystal lies 13 meV per atom above another structure of this formula, one built by analogy with a form of Mn₃Fe, in space group P4/mmm."]}, "run_times": {"this_property": ["r²SCAN finite-difference Γ-point phonons with their ground state (16 atoms, 432 k-points, spin-polarised): 14 min on 16 vCPUs (AMD EPYC)."]}}